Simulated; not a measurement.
{"series": "Ions by the loss of SiH3 from SiH(SiH3)ₙ, in the gas", "what_changes": "the number of SiH3 ligands, n", "about": "These values are gathered from the members' own records, and the series may have further members that aren't given here. A pair of members is compared in the methods that have both. The methods disagree on it if two put it in opposite orders, each by more than any stated margin, and it's otherwise too close to tell if one is within that margin. Signs are counted likewise. A percentage is null where the mean size is within the margin. Agreement between methods doesn't show that they're right.", "quantities": [{"quantity": "the threshold at 0 K of dissociative attachment, with the electron on what is lost, in eV", "methods_and_checks": ["A threshold is the least energy that an electron has to bring for the parts at rest, with no barrier or resonance calculated, and a negative one means that the step gives out energy. Single points in PySCF, in a triple-zeta basis with diffuse functions (quadruple zeta for CCSD(T)), on ωB97X-D3(BJ) structures, with a shared spin–orbit shift and, unless the value is vertical, zero-point energy. A member may never have been made. Each ion has the lowest form that any start reached. Other isomers weren't searched for, and may lie lower. Thresholds of attachment aren't checked against measurements."], "members": [{"member": "e⁻ + SiH3SiH → SiH + SiH3⁻", "ωB97M-V": 1.23, "PBE0-D3(BJ)": 1.27, "r²SCAN-D4": 1.21, "B2GP-PLYP-D3(BJ)": 1.32, "CCSD(T)": 1.24}, {"member": "e⁻ + SiH(SiH3)2 → SiH3SiH + SiH3⁻", "ωB97M-V": 1.01, "PBE0-D3(BJ)": 1.42, "r²SCAN-D4": 1.49, "B2GP-PLYP-D3(BJ)": 1.38, "CCSD(T)": 1.16}, {"member": "e⁻ + i-Si4H10 → SiH(SiH3)2 + SiH3⁻", "ωB97M-V": 1.74, "PBE0-D3(BJ)": 1.76, "r²SCAN-D4": 1.65, "B2GP-PLYP-D3(BJ)": 1.87, "CCSD(T)": 1.77}], "agreement": {"margin": 0.05, "all methods": {"on_each_member's_sign": {"agree": 3, "disagree": 0}, "on_each_pair's_order": {"agree": 2, "disagree": 1}}, "PBE0-D3(BJ) against ωB97M-V": {"on_each_member's_sign": {"agree": 3, "disagree": 0}, "on_each_pair's_order": {"agree": 2, "disagree": 1}, "mean_difference": 0.157, "mean_absolute_difference_as_percent_of_the_mean_size": 11.8, "mean_absolute_difference_in_changes_between_members_as_percent_of_their_mean_size": 53.4}, "r²SCAN-D4 against ωB97M-V": {"on_each_member's_sign": {"agree": 3, "disagree": 0}, "on_each_pair's_order": {"agree": 2, "disagree": 1}, "mean_difference": 0.123, "mean_absolute_difference_as_percent_of_the_mean_size": 14.8, "mean_absolute_difference_in_changes_between_members_as_percent_of_their_mean_size": 78.1}, "B2GP-PLYP-D3(BJ) against ωB97M-V": {"on_each_member's_sign": {"agree": 3, "disagree": 0}, "on_each_pair's_order": {"agree": 2, "disagree": 1}, "mean_difference": 0.197, "mean_absolute_difference_as_percent_of_the_mean_size": 14.8, "mean_absolute_difference_in_changes_between_members_as_percent_of_their_mean_size": 38.4}, "CCSD(T) against ωB97M-V": {"on_each_member's_sign": {"agree": 3, "disagree": 0}, "on_each_pair's_order": {"agree": 3, "disagree": 0}, "mean_difference": 0.0633, "mean_absolute_difference_as_percent_of_the_mean_size": 4.8, "mean_absolute_difference_in_changes_between_members_as_percent_of_their_mean_size": 19.2}}}, {"quantity": "the threshold at 0 K of dissociative ionisation, in eV", "methods_and_checks": ["A threshold is the least energy that an electron has to bring for the parts at rest, with no barrier or resonance calculated, and a negative one means that the step gives out energy. Single points in PySCF, in a triple-zeta basis with diffuse functions (quadruple zeta for CCSD(T)), on ωB97X-D3(BJ) structures, with a shared spin–orbit shift and, unless the value is vertical, zero-point energy. A member may never have been made. Each ion has the lowest form that any start reached. Other isomers weren't searched for, and may lie lower. The check that follows covers only the members that are marked as within it. On 16 measured thresholds of dissociative ionisation (of halomethanes, three hydrides and three carbonyls), ωB97M-V is off by a mean of 0.25 eV (2.1%), which passes the limit of 3% that was set beforehand, as do its trends."], "members": [{"member": "e⁻ + SiH3SiH → SiH⁺ + SiH3 + 2 e⁻", "ωB97M-V": 10.41, "PBE0-D3(BJ)": 10.66, "r²SCAN-D4": 10.68, "B2GP-PLYP-D3(BJ)": 10.43, "CCSD(T)": 10.53}, {"member": "e⁻ + SiH(SiH3)2 → SiH3SiH⁺ + SiH3 + 2 e⁻", "ωB97M-V": 10.7, "PBE0-D3(BJ)": 10.88, "r²SCAN-D4": 10.86, "B2GP-PLYP-D3(BJ)": 10.74, "CCSD(T)": 10.84}, {"member": "e⁻ + i-Si4H10 → SiH(SiH3)2⁺ + SiH3 + 2 e⁻", "ωB97M-V": 10.44, "PBE0-D3(BJ)": 10.53, "r²SCAN-D4": 10.49, "B2GP-PLYP-D3(BJ)": 10.42, "CCSD(T)": 10.53}], "agreement": {"margin": 0.05, "all methods": {"on_each_member's_sign": {"agree": 3, "disagree": 0}, "on_each_pair's_order": {"agree": 2, "disagree": 0, "too_close_to_tell": 1}}, "PBE0-D3(BJ) against ωB97M-V": {"on_each_member's_sign": {"agree": 3, "disagree": 0}, "on_each_pair's_order": {"agree": 2, "disagree": 0, "too_close_to_tell": 1}, "mean_difference": 0.173, "mean_absolute_difference_as_percent_of_the_mean_size": 1.6, "mean_absolute_difference_in_changes_between_members_as_percent_of_their_mean_size": 55.2}, "r²SCAN-D4 against ωB97M-V": {"on_each_member's_sign": {"agree": 3, "disagree": 0}, "on_each_pair's_order": {"agree": 2, "disagree": 0, "too_close_to_tell": 1}, "mean_difference": 0.16, "mean_absolute_difference_as_percent_of_the_mean_size": 1.5, "mean_absolute_difference_in_changes_between_members_as_percent_of_their_mean_size": 75.9}, "B2GP-PLYP-D3(BJ) against ωB97M-V": {"on_each_member's_sign": {"agree": 3, "disagree": 0}, "on_each_pair's_order": {"agree": 2, "disagree": 0, "too_close_to_tell": 1}, "mean_difference": 0.0133, "mean_absolute_difference_as_percent_of_the_mean_size": 0.3, "mean_absolute_difference_in_changes_between_members_as_percent_of_their_mean_size": 20.7}, "CCSD(T) against ωB97M-V": {"on_each_member's_sign": {"agree": 3, "disagree": 0}, "on_each_pair's_order": {"agree": 2, "disagree": 0, "too_close_to_tell": 1}, "mean_difference": 0.117, "mean_absolute_difference_as_percent_of_the_mean_size": 1.1, "mean_absolute_difference_in_changes_between_members_as_percent_of_their_mean_size": 17.2}}}, {"quantity": "the threshold at 0 K of dissociative attachment, with the electron on what remains, in eV", "methods_and_checks": ["A threshold is the least energy that an electron has to bring for the parts at rest, with no barrier or resonance calculated, and a negative one means that the step gives out energy. Single points in PySCF, in a triple-zeta basis with diffuse functions (quadruple zeta for CCSD(T)), on ωB97X-D3(BJ) structures, with a shared spin–orbit shift and, unless the value is vertical, zero-point energy. A member may never have been made. Each ion has the lowest form that any start reached. Other isomers weren't searched for, and may lie lower. Thresholds of attachment aren't checked against measurements."], "members": [{"member": "e⁻ + SiH3SiH → SiH⁻ + SiH3", "ωB97M-V": 1.55, "PBE0-D3(BJ)": 1.24, "r²SCAN-D4": 1.02, "B2GP-PLYP-D3(BJ)": 1.42, "CCSD(T)": 1.37}, {"member": "e⁻ + SiH(SiH3)2 → SiH3SiH⁻ + SiH3", "ωB97M-V": 0.93, "PBE0-D3(BJ)": 0.97, "r²SCAN-D4": 0.86, "B2GP-PLYP-D3(BJ)": 1.05, "CCSD(T)": 0.93}, {"member": "e⁻ + i-Si4H10 → SiH(SiH3)2⁻ + SiH3", "ωB97M-V": 0.95, "PBE0-D3(BJ)": 0.98, "r²SCAN-D4": 0.86, "B2GP-PLYP-D3(BJ)": 1.08, "CCSD(T)": 0.98}], "agreement": {"margin": 0.05, "all methods": {"on_each_member's_sign": {"agree": 3, "disagree": 0}, "on_each_pair's_order": {"agree": 2, "disagree": 0, "too_close_to_tell": 1}}, "PBE0-D3(BJ) against ωB97M-V": {"on_each_member's_sign": {"agree": 3, "disagree": 0}, "on_each_pair's_order": {"agree": 2, "disagree": 0, "too_close_to_tell": 1}, "mean_difference": -0.08, "mean_absolute_difference_as_percent_of_the_mean_size": 11.1, "mean_absolute_difference_in_changes_between_members_as_percent_of_their_mean_size": 56.5}, "r²SCAN-D4 against ωB97M-V": {"on_each_member's_sign": {"agree": 3, "disagree": 0}, "on_each_pair's_order": {"agree": 2, "disagree": 0, "too_close_to_tell": 1}, "mean_difference": -0.23, "mean_absolute_difference_as_percent_of_the_mean_size": 20.1, "mean_absolute_difference_in_changes_between_members_as_percent_of_their_mean_size": 74.2}, "B2GP-PLYP-D3(BJ) against ωB97M-V": {"on_each_member's_sign": {"agree": 3, "disagree": 0}, "on_each_pair's_order": {"agree": 2, "disagree": 0, "too_close_to_tell": 1}, "mean_difference": 0.04, "mean_absolute_difference_as_percent_of_the_mean_size": 11.1, "mean_absolute_difference_in_changes_between_members_as_percent_of_their_mean_size": 41.9}, "CCSD(T) against ωB97M-V": {"on_each_member's_sign": {"agree": 3, "disagree": 0}, "on_each_pair's_order": {"agree": 2, "disagree": 0, "too_close_to_tell": 1}, "mean_difference": -0.05, "mean_absolute_difference_as_percent_of_the_mean_size": 6.1, "mean_absolute_difference_in_changes_between_members_as_percent_of_their_mean_size": 33.9}}}]}